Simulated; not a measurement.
{"formula": "ScRh2Sb", "space_group": "I4/mmm", "property": "plasma frequency and Fermi velocity", "method": {"name": "r²SCAN", "program": "The DFT code and BoltzTraP2 26.3.1", "known_error": "In our tests on 28 metals, its plasma frequencies missed the measured ones by 13% in the median and were mostly too high, most of all in the magnets Fe and FeSn, at 1.7 and 2.6 times the measured."}, "notes": ["BoltzTraP2 interpolated the bands from 725 irreducible k-points. The sums over the Fermi surface are at 300 K, without spin–orbit coupling. The plasma frequency is Drude's, unscreened. All electrons are taken to have one mean free path λ, which isn't calculated. Correlations that make electrons heavier are left out."], "values": {"plasma_frequency_eV": 2.79, "rms_fermi_velocity_1e5_m_per_s": 3.75, "resistivity_times_mean_free_path_1e-16_ohm_m2": 27.3, "lowest_plasma_frequency_eV": 1.86, "highest_plasma_frequency_eV": 4.05, "resistivity_times_mean_free_path_along_best_axis_1e-16_ohm_m2": 15.4, "resistivity_times_mean_free_path_along_worst_axis_1e-16_ohm_m2": 44.9}, "structure": {"cell": {"a": 4.212, "c": 7.41}, "sites": [["Sc", "2a", 0, 0, 0], ["Rh", "4d", 0, 0.5, 0.25], ["Sb", "2b", 0, 0, 0.5]], "relaxed_in": "r²SCAN", "starting_structure": "a calculated one from the Open Quantum Materials Database"}, "ground_state": {"method": "r²SCAN", "program": "dft", "energy_above_hull_meV_per_atom": 25, "magnetic_order": "none"}, "notes_on_the_results": {"notes": ["The plasma frequency is 1.86 eV in the ab plane and 4.05 along c, with a root mean square of 2.79. On their own k-mesh, these sums have 0.35 states per eV and atom at the Fermi level.", "The resistivity times λ is 44.9 × 10⁻¹⁶ Ω m² in the ab plane and 15.4 along c, with a harmonic mean of 27.3."]}, "run_times": {"this_property": ["r²SCAN single point with band energies, 5 runs (4 atoms, 800 k-points): from 7 s (bands at 114 k-points) to 19 s (bands at 320 k-points) on 4 vCPUs (AMD EPYC), summing to 66 s.", "BoltzTraP2, band interpolation and Boltzmann transport, 3 runs (4 atoms, 5 bands): from 8 s (114 irreducible k-points) to 9 s (725 irreducible k-points) on 4 vCPUs (Intel Xeon), summing to 25 s.", "Together these used 6.1 vCPU-minutes."]}}